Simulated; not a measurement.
{"formula": "BaPt2GeSb", "space_group": "P2_1/m", "property": "Bader charges", "method": {"name": "r²SCAN, with Bader's analysis of the density", "program": "our DFT code", "known_error": "In our tests on over 100 crystals, our DFT code's and VASP's mean charges of an element differed by 0.01 e in the median, and by about 0.3 e at most, in perchlorates, where our DFT code's match a calculation with all the electrons."}, "notes": ["Sites are numbered by element in the order of the structure's list, and are given only where an element's atoms differ by 0.05 e or more.", "A Bader charge is not an oxidation state: in a salt it's usually smaller, and in an alloy it also counts how the atoms share the space.", "Our own script averages the atoms' charges, and gives any maximum of the density on a bond between two like atoms of a non-metal or metalloid to those atoms.", "Electrons between the atoms, as in an electride, count as an atom's unless the density has a maximum there.", "The values leave out spin–orbit coupling."], "structure": {"cell": {"a": 4.671, "b": 4.62, "c": 10.502, "beta": 91.43}, "sites": [["Ba", "2e", 0.2404, 0.25, 0.2605], ["Pt", "2e", 0.257, 0.25, 0.6053], ["Pt", "2e", 0.8036, 0.25, 0.0033], ["Ge", "2e", 0.7525, 0.25, 0.4998], ["Sb", "2e", 0.2888, 0.25, 0.8725]], "relaxed_in": "r²SCAN", "starting_structure": "a calculated one from the Open Quantum Materials Database"}, "values": {"mean_charges_e": {"Ba": 1.3, "Pt": -0.95, "Ge": 0.27, "Sb": 0.33}, "charges_of_unlike_sites_e": {"Pt1": -1.08, "Pt2": -0.82}, "mean_basin_volumes_Å3": {"Ba": 24.4, "Pt": 24.3, "Ge": 17.3, "Sb": 22.9}}, "ground_state": {"method": "r²SCAN", "program": "our DFT code", "energy_above_hull_meV_per_atom": 13, "magnetic_order": "none"}, "run_times": {"this_property": ["Our DFT code, r²SCAN single point with Bader charges (10 atoms, 384 k-points): 17 s on 16 vCPUs (AMD EPYC)."]}}